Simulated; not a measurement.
{"formula": "VAu7", "space_group": "Fm-3m", "property": "orbital make-up of the electronic states", "method": {"name": "r²SCAN, with Löwdin's projections of the states", "program": "our DFT code", "known_error": "In our tests on 61 crystals, our DFT code and VASP agreed within 0.05 eV on a centre and 1 point on a share nine times in ten, but another choice of orbitals often changes a share by 10 to 60% of itself, and typically moves a centre by 0.1 eV, or by 0.3 for an early metal's d and 0.7 for a metal's p."}, "notes": ["Our DFT code projects the states on free atoms' orbitals, made orthogonal by Löwdin's method, and our own script averages over energy, so counts and shares are approximate.", "A shell's centre is the mean energy of the middle 80% of its filled states, over all its element's atoms, and its marks are the means around their 10% and 90% points. Its count includes its share of the bonds, so a formally empty shell has one too.", "Energies are from the Fermi level, and states are counted down to −12 eV, or −17 for V 3d. A shell may have gaps between its marks, so its centre is a mean and needn't be a level. Weight in a distant band can pull a mark far out, and the centre too.", "Densities of states are of both spins, and are converged to about 5%, except beside narrow peaks and in dips. Those at the Fermi level are averaged over about 0.1 eV, so beside a steep edge they take in its tail.", "The rest of the states lies in shells that aren't named, such as most elements' outer s, or in no orbital, as between the atoms. Most metals' empty p shells aren't projected on, so their neighbours' counts and shares take in part of that weight.", "These states are calculated without spin–orbit coupling, which would split Au 5d.", "The remaining notes are on the crystal's structure and ground state.", "r²SCAN can give a metal moments that are too large, or that the real one lacks, and can choose the wrong order."], "values": {"filled_shells": {"V 3d": {"electrons_per_atom": 3.8, "centre_eV": -1.3, "lower_mark_eV": -5.0, "upper_mark_eV": -0.2}, "Au 5d": {"electrons_per_atom": 9.7, "centre_eV": -4.46, "lower_mark_eV": -6.4, "upper_mark_eV": -2.4}}, "states_at_the_fermi_level_per_eV_per_atom": 0.43, "mean_states_per_eV_per_atom_in_ranges_from_the_fermi_level": {"−1.5 to 0 eV": 0.53, "−0.3 to 0 eV": 0.45, "0 to 0.3 eV": 0.55, "0 to 1.5 eV": 0.38}, "shares_at_the_fermi_level_percent": {"V 3d": 48, "Au 5d": 18, "the rest": 34}, "states_at_the_fermi_level_per_eV_per_atom_of_its_element": {"V 3d": 1.66, "Au 5d": 0.089}}, "structure": {"cell": {"a": 8.22}, "sites": [["V", "4a", 0, 0, 0], ["Au", "4b", 0.5, 0.5, 0.5], ["Au", "24d", 0, 0.25, 0.25]], "relaxed_in": "r²SCAN", "starting_structure": "a calculated one from the Alexandria database"}, "ground_state": {"method": "r²SCAN", "program": "our DFT code", "energy_above_hull_meV_per_atom": 83, "magnetic_order": "ferromagnetic"}, "notes_on_the_results": {"notes": ["Within 1.5 eV of the Fermi level the density of states, per eV and atom and averaged over about 0.1 eV, is highest (0.89) at −0.50 eV. It stays above half of that from −0.97 to −0.12 eV. Within 1.5 eV of the Fermi level it is lowest (0.19) at +0.65 eV."]}, "run_times": {"this_property": ["Our DFT code, r²SCAN single point with density of states (8 atoms, 8×8×8 k-mesh, 14×14×14 k-mesh for the density of states, spin-polarised): 26 s on 16 vCPUs (AMD EPYC)."]}}